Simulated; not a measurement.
{"formula": "Mg2GeO4", "space_group": "Fd-3m", "property": "point defect", "of": {"defect": "interstitial Mg"}, "method": {"name": "r²SCAN supercell at one k-point, searched from several starting structures in PBEsol, corrected for its size, and set against HSE06's band edges", "program": "VASP 6.6.1, with our DFT code for the band edges and the permittivity, and pydefect 0.10.1 for the correction", "known_error": "This sort of defect wasn't checked systematically, but donors' levels deeper than 0.1 eV were 0.4 eV from measured ones on average, and anion vacancies' 0.6 eV; formation energies were 0.5 eV off for Schottky and Frenkel pairs, nearly all in halides, and a like calculation of neutral oxygen vacancies was 0.8 eV off."}, "notes": ["Charges from +2 to 0 were calculated, in a supercell of 84 atoms whose images lie 10.1 Å apart. There, at one mean-value k-point, away from Γ, VASP relaxed six defect structures with PBEsol, and then, with r²SCAN, the best at each charge that the defect held. A relaxation stops, often at its first step in the second functional, once it is predicted to gain under 4 meV more in the first or 8 meV in the second, and that gain is counted. One that runs out of steps may have up to 50 meV left. The size correction (after Kumagai and Oba) uses a static permittivity of 8.0.", "Only its likeliest places were calculated, so a lower one may have been missed. Only the nearest neighbours are listed, so longer bonds may be left out. HSE06 often makes so wide a gap too narrow, by a few tenths of an eV or, in the widest, by over 2 eV, so levels may lie further from one edge or both than is given, and one just inside the true gap may be missed. The edges' error also passes into the formation energies of charged states, and of those with a shallow or localised carrier.", "The remaining notes are on the crystal's structure and ground state.", "The measured crystal that matches it was made under high pressure, and may be only metastable at normal pressure.", "The gap in r²SCAN is typically 20 to 30% too narrow, by our tests."], "caution": "Some of these results are doubtful; see the notes after them.", "values": {"host_band_gap_eV": 5.22, "stable_charges": [2, 0], "further_charges_may_be_stable": true, "transition_levels": [{"charges": "+2/0", "above_valence_band_eV": 3.91, "below_conduction_band_eV": 1.31}], "formation_energy_with_fermi_level_at_valence_band_top_eV": {"+2": -1.39, "+1": 2.72, "0": 6.43}, "formation_energy_with_fermi_level_in_mid_gap_eV": 3.83, "growth_for_these_energies": {"favours_the_defect": "most", "chemical_potentials_from_elements_at_0_K_eV": {"Mg": -2.9}, "in_equilibrium_with": ["elemental Ge", "solid MgO from the Materials Project"]}, "opposite_growth": {"chemical_potentials_from_elements_at_0_K_eV": {"Mg": -5.12}, "in_equilibrium_with": ["O₂ gas at 1000 K and 1 bar", "solid MgGeO₃ from the Materials Project"], "adds_to_formation_energy_eV": 2.21}, "capture_of_a_carrier": {"charge_before": 0, "captures": "hole", "zero_phonon_line_eV": 3.71, "relaxation_energy_eV": 1.3, "mean_phonon_energy_meV": 61, "huang_rhys_factor": 21.4, "classical_barrier_to_nonradiative_capture_eV": 1.12, "emission_peak_if_radiative_eV": 2.41, "emission_width_at_300_K_eV": 0.73}}, "structure": {"origin_choice": 2, "cell": {"a": 8.248}, "sites": [["Mg", "16c", 0, 0, 0], ["Ge", "8b", 0.375, 0.375, 0.375], ["O", "32e", 0.2502, 0.2502, 0.2502]], "relaxed_in": "r²SCAN", "starting_structure": "a measured one from the Crystallography Open Database"}, "ground_state": {"method": "r²SCAN", "program": "our DFT code", "energy_above_hull_meV_per_atom": 0, "magnetic_order": "none"}, "notes_on_the_results": {"notes": ["Aligned by the mean electrostatic potential, HSE06's valence-band top lies 0.84 eV below r²SCAN's, and its conduction-band bottom 0.25 eV above r²SCAN's, whose gap is 4.13 eV with the supercell's settings. Unless it is said below, a deep level stays put while those edges move, so its depth changes by that edge's shift.", "The level (+2/0) takes more than one electron at once (negative U), and there the charge +1 lies 0.20 eV higher.", "At a charge of +2, it has 6 O at 2.01 Å and 2 Ge at 2.20 Å. At a charge of 0, it has 6 O at 1.97 to 2.21 Å and 2 Ge at 2.25 to 2.34 Å, and one Ge atom has moved 0.8 Å away from it.", "From its element at 0 K, whatever else that would form, it costs 2.90 eV less.", "At a charge of 0 the defect can capture a hole from the valence-band top, which frees 3.71 eV. The atoms then move, by 3.0 amu^½ Å in mass-weighted distance, and give 1.30 eV to phonons, so the emission peaks at 2.41 eV. Of that relaxation, 0.33 eV is the correction for the cell's size, mostly for the ions' polarisation beyond it. The motion and its forces are only those within the cell. By the forces that set off that motion, the phonons' mean energy is 61 meV, and so the Huang–Rhys factor is 21. That makes the band 0.66 eV wide at half its height in the cold, and 0.73 eV at 300 K. The two states' parabolas cross 1.1 eV up, which is the classical barrier to capture without light. Any error in HSE06's gap passes into these energies. This capture is at the level (+1/0), 3.71 eV above the valence-band top and 1.51 eV below the conduction-band bottom. That isn't among the levels above, since the state at a charge of +1 misses being stable by 0.20 eV where it comes nearest. In that state, with one unpaired electron and 91% of the atoms' spin on one Ge and four O, it has 6 O at 1.97 to 2.07 Å and 2 Ge at 2.22 to 2.25 Å. Stiff modes rule the phonons' mean energy, so the Huang–Rhys factor is a lower bound. The hole is taken from its band's edge, though by this method it first traps itself in this crystal, by 0.64 eV, which would lower the zero-phonon line by as much. In our tests in GaN, this method's emission peaks were 0.15 to 0.9 eV too low.", "No run was made at a negative charge, since the search stops where PBEsol shows no level of the defect's own for more electrons, so such a state isn't ruled out.", "O₂ is taken as no richer than at 1000 K and 1 bar, and all else is at 0 K. With the Fermi level less than 0.69 eV above the valence-band top its energy is below zero, so it would form until it had pushed the Fermi level back.", "The remaining notes are on the crystal's structure and ground state.", "Learned potentials relaxed some other structures of this formula and put them higher, and DFT didn't calculate them, so one may still be lower."]}, "run_times": {"this_property": ["Our DFT code, r²SCAN single point (14 atoms, 4×4×4 k-mesh): 2 s on 4 vCPUs (AMD EPYC).", "Our DFT code, HSE06 single point (14 atoms, 4×4×4 k-mesh): 8 s on 16 vCPUs (AMD EPYC).", "Our DFT code, r²SCAN single point with band energies (14 atoms, 5×5×5 k-mesh, bands at 4 k-points): 2 s on 4 vCPUs (AMD EPYC).", "Our DFT code, r²SCAN DFPT Γ-point phonons, permittivity and Born charges with their ground state (14 atoms, 4×4×4 k-mesh, 4×4×4 k-mesh for the field's response in a reduced basis): 1.7 min on 16 vCPUs (Intel Xeon).", "pydefect, finite-size charge corrections, 8 runs: 2 s each on 4 vCPUs (Intel Xeon), summing to 16 s.", "Its runs, timed or not, include those on the perfect crystal, and any on an element, but not those behind its hull of competing phases."]}}